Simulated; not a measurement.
{"formula": "In3GeO6", "space_group": "Cmc2_1", "property": "Seebeck coefficient against doping and temperature", "of": {"carriers": "electrons"}, "method": {"name": "Boltzmann equation at a constant relaxation time, on HSE06's bands with spin–orbit coupling, as our own script fitted them to its levels and r²SCAN's", "program": "The DFT code and BoltzTraP2 26.3.1", "known_error": "In our tests on five undoped semimetals at 300 K, it had the wrong sign in two, and missed the measured coefficients by 8 to 79 μV/K, while it gave another, Fe₂VAl, a false gap of about 1 eV. In later tests with the DFT code on ScAs and WSi₂, whose bands overlap by over 1 eV, it had the right signs, and missed their small coefficients by up to 7 μV/K. Our only test on a doped crystal whose bands overlap by over 0.1 eV in r²SCAN was Cu₃SbSe₄, which is really a semiconductor, and there it missed measured coefficients by up to 370 μV/K."}, "notes": ["Each mass is that of one parabolic band with as many electrons and the same conductivity or Seebeck coefficient. Those are of the electrons alone, and count the undoped crystal's own among them.", "The values without an axis are for grains of all orientations side by side.", "While one sign of carrier conducts, the coefficient depends on how the relaxation time changes with energy, and not on its length. The second set of values has scattering in proportion to the density of states, which in doped crystals missed measurements by more, nearly always falling short, and sometimes had the wrong sign. Among undoped semimetals it had the measured sign in CoSi, NbP, NbAs, TaAs and ScAs, but on r²SCAN's bands not in Fe₂VAl.", "Doping only moves the Fermi level in the static crystal's bands, which is crude at 10²¹ per cm³. Phonon drag and polarons are left out, and whether the crystal can be so doped or so heated isn't calculated."], "caution": "Some of these results are doubtful; see the notes after them.", "structure": {"cell": {"a": 8.679, "b": 10.659, "c": 5.596}, "sites": [["In", "4a", 0, 0.0873, 0], ["In", "8b", 0.2068, 0.3834, 0.0292], ["Ge", "4a", 0, 0.3335, 0.5355], ["O", "4a", 0, 0.2775, 0.8451], ["O", "4a", 0, 0.4984, 0.5668], ["O", "8b", 0.163, 0.0093, 0.2584], ["O", "8b", 0.1644, 0.2794, 0.3796]], "relaxed_in": "r²SCAN", "starting_structure": "a calculated one from the Alexandria database"}, "values": {"net_doping_per_cm3": [1e+18, 1e+19, 1e+20, 1e+21], "seebeck_coefficient_microvolt_per_K": {"300 K": [-1, -1, -1, 0], "600 K": [-2, -2, -2, 0], "900 K": [-3, -3, -3, 1]}, "seebeck_coefficient_with_scattering_by_density_of_states_microvolt_per_K": {"300 K": [3, 3, 3, 6], "600 K": [7, 7, 7, 11], "900 K": [12, 12, 12, 17]}, "seebeck_coefficient_by_axis_microvolt_per_K": {"a": {"300 K": [-1, -1, 0, 2], "600 K": [-2, -2, -1, 3], "900 K": [-2, -2, -1, 5]}, "b": {"300 K": [0, 0, 1, 1], "600 K": [0, 0, 0, 1], "900 K": [-1, -1, -1, 1]}, "c": {"300 K": [-2, -2, -2, -1], "600 K": [-4, -4, -4, -2], "900 K": [-6, -5, -5, -2]}}, "conductivity_over_relaxation_time_1e18_per_ohm_m_s": {"300 K": [220, 220, 220, 220], "600 K": [220, 220, 220, 220], "900 K": [220, 220, 220, 220]}, "conductivity_over_relaxation_time_by_axis_1e18_per_ohm_m_s": {"a": {"300 K": [180, 180, 180, 180], "600 K": [180, 180, 180, 180], "900 K": [180, 180, 180, 180]}, "b": {"300 K": [200, 200, 200, 200], "600 K": [200, 200, 200, 200], "900 K": [200, 200, 200, 200]}, "c": {"300 K": [280, 280, 280, 290], "600 K": [280, 280, 280, 290], "900 K": [280, 280, 280, 280]}}, "undoped_seebeck_coefficient_microvolt_per_K": {"300 K": -1, "600 K": -2, "900 K": -3}, "undoped_seebeck_coefficient_with_scattering_by_density_of_states_microvolt_per_K": {"300 K": 3, "600 K": 7, "900 K": 12}, "undoped_seebeck_coefficient_by_axis_microvolt_per_K": {"a": {"300 K": -1, "600 K": -2, "900 K": -2}, "b": {"300 K": 0, "600 K": 0, "900 K": -1}, "c": {"300 K": -2, "600 K": -4, "900 K": -6}}, "undoped_conductivity_over_relaxation_time_1e18_per_ohm_m_s": {"300 K": 220, "600 K": 220, "900 K": 220}, "undoped_conductivity_over_relaxation_time_by_axis_1e18_per_ohm_m_s": {"a": {"300 K": 180, "600 K": 180, "900 K": 180}, "b": {"300 K": 200, "600 K": 200, "900 K": 200}, "c": {"300 K": 280, "600 K": 280, "900 K": 280}}, "undoped_carriers_of_each_sign_per_cm3": {"300 K": 1.3e+21, "600 K": 1.3e+21, "900 K": 1.3e+21}, "fermi_level_above_the_conduction_band_bottom_eV": {"300 K": [0.81, 0.81, 0.83, 0.96], "600 K": [0.81, 0.81, 0.82, 0.96], "900 K": [0.81, 0.81, 0.82, 0.95]}, "conductivity_mass_in_electron_masses": {"300 K": [0.29, 0.29, 0.3, 0.37], "600 K": [0.3, 0.3, 0.3, 0.37], "900 K": [0.31, 0.31, 0.31, 0.38]}, "seebeck_mass_in_electron_masses": {"300 K": [0.36, 0.36, 0.35, 0.32], "600 K": [0.39, 0.39, 0.38, 0.34], "900 K": [0.4, 0.4, 0.39, 0.34]}, "highest_power_factor_over_relaxation_time_1e10_W_per_m_K2_s": {"300 K": 0.018, "600 K": 0.11, "900 K": 0.24}, "doping_at_that_power_factor_per_cm3": {"300 K": 1e+17, "600 K": 1e+17, "900 K": 1e+17}, "seebeck_coefficient_at_that_power_factor_microvolt_per_K": {"300 K": -1, "600 K": -2, "900 K": -3}, "overlap_of_these_bands_eV": 1.64}, "ground_state": {"method": "r²SCAN", "program": "dft", "energy_above_hull_meV_per_atom": 131, "magnetic_order": "none"}, "notes_on_the_results": {"notes": ["The bands are r²SCAN's, corrected by a fit to HSE06's own levels at 38 k-points. Near the edges the fit misses a point that is left out of it by about 2 meV, on average.", "The bands have an overlap of 1.64 eV, against an overlap of 1.45 eV in r²SCAN with spin–orbit coupling. A narrow gap or an overlap can change much with the method, and these results with it. HSE06 was made self-consistent on a thin k-mesh, which can widen a narrow gap by about 0.05 eV.", "Within 0.3 eV of their bottom, the conduction bands have minima at the zone-boundary point k = (0.5, 0.5, 0) (2 valleys). Here k is in the reciprocal axes of the conventional cell. Valleys with a barrier of under 15 meV between them count as one.", "BoltzTraP2 interpolated the bands from 751 k-points that symmetry leaves distinct, and misses further points in and around the overlap by about 7 meV.", "If the real crystal has a gap, even HSE06 may leave it too narrow or closed, since the structure was relaxed without one, which can move the bonds that set it.", "The undoped crystal's own electrons and holes change the coefficient by 10 μV/K or more up to 10²¹ per cm³ at 300 K, up to 10²¹ at 600 K and up to 10²¹ at 900 K, and the second set's often at heavier doping and lower temperature too. Those values, of which some even have their sign reversed, hang on the overlap, and on giving electrons and holes the same relaxation time.", "The undoped values hang on the overlap, and the coefficient above all on the assumption that electrons and holes have the same relaxation time. At 300, 600 and 900 K the two sets disagree even in its sign, so the bands alone don't settle it.", "The highest power factor is sought among the dopings of 10¹⁷ to 10²¹ per cm³ that give the coefficient the carriers' own sign, and leave the Fermi level within 0.5 eV of the overlap. At 300, 600 and 900 K it is still rising at one of those limits. At 300, 600 and 900 K its coefficient is under 100 μV/K in size, so the carriers' own conduction of heat would leave a poor thermoelectric."]}, "run_times": {"this_property": ["r²SCAN+SOC single point with band energies, 13 runs (20 atoms, 200 k-points): from 40 s (bands at 8 k-points) to 97 s (bands at 86 k-points) on 16 vCPUs (AMD EPYC), summing to 16 min.", "Gaussian-process model of a hybrid's correction to the bands, 3 runs: 1 to 2 s each on 4 vCPUs (AMD EPYC), summing to 5 s.", "HSE06+SOC single point with band energies, 5 runs (20 atoms, 3×3×3 k-mesh, bands at 6 k-points, light settings): 1.7 to 1.9 min each on 32 vCPUs (AMD EPYC), summing to 8.7 min.", "BoltzTraP2, band interpolation and Boltzmann transport (20 atoms, 12 bands, 751 irreducible k-points): 22 s on 4 vCPUs (AMD EPYC).", "BoltzTraP2, band interpolation and search for valleys (20 atoms, 12 bands, 751 irreducible k-points): 17 s on 4 vCPUs (AMD EPYC).", "Together these used 9.0 vCPU-hours."]}}